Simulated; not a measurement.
{"formula": "Na3OCl", "space_group": "Pm-3m", "property": "point defect", "of": {"defect": "N on O's site"}, "method": {"name": "HSE06 supercell at one k-point, with the atoms held where r²SCAN left them after a search in PBEsol, and corrected for its size", "program": "VASP 6.6.1, with our DFT code for the band gap and the permittivities, and pydefect 0.10.1 for the correction"}, "notes": ["Charges from +1 to −1 were calculated, in a supercell of 50 atoms whose images lie 10.0 Å apart. There, at one mean-value k-point, away from Γ, VASP relaxed ten defect structures with PBEsol, and then, with r²SCAN, the best at each charge that the defect held. A relaxation stops, often at its first step in the second functional, once it is predicted to gain under 4 meV more in the first or 8 meV in the second, and that gain is counted. One that runs out of steps may have up to 50 meV left. The size correction (after Kumagai and Oba) uses a static permittivity of 14.5.", "Each charge's spin was chosen at a k-point that splits degenerate levels, and in PBEsol unless another came close there, so a higher one may be the true one. Only the nearest neighbours are listed, so longer bonds may be left out.", "The remaining notes are on the crystal's structure and ground state.", "The gap in r²SCAN is typically 20 to 30% too narrow, by our tests."], "caution": "Some of these results are doubtful; see the notes after them.", "structure": {"cell": {"a": 4.466}, "sites": [["Na", "3c", 0, 0.5, 0.5], ["O", "1b", 0.5, 0.5, 0.5], ["Cl", "1a", 0, 0, 0]], "relaxed_in": "r²SCAN", "starting_structure": "a measured one from the Crystallography Open Database"}, "values": {"host_band_gap_eV": 3.58, "stable_charges": [1, 0, -1], "transition_levels": [{"charges": "+1/0", "above_valence_band_eV": 1.24, "below_conduction_band_eV": 2.34}, {"charges": "0/-1", "above_valence_band_eV": 3.03, "below_conduction_band_eV": 0.55}]}, "ground_state": {"method": "r²SCAN", "program": "our DFT code", "energy_above_hull_meV_per_atom": 7, "magnetic_order": "none"}, "notes_on_the_results": {"notes": ["VASP then ran HSE06 on three of the defect's structures and on the perfect cell, with the atoms held. Those are the states that were stable in r²SCAN or might become so, and the hybrid hasn't tested any other charge. The valence-band top is the perfect cell's highest level, moved by r²SCAN's step from its k-point to the true top, and the gap of 3.6 eV is HSE06's by our DFT code.", "As the Fermi level rises through the gap, the defect's charge goes from +1 to 0, then −1. (+1/0) lies 1.24 eV above the valence-band top and 2.34 eV below the conduction-band bottom. (0/−1) lies 3.03 eV above the valence-band top and 0.55 eV below the conduction-band bottom.", "Counting from the valence-band top, the study from r²SCAN's energies, in the same gap, has (+1/0) at 1.18 eV; (0/−1) at 2.96 eV.", "At a charge of −1, it has 6 Na at 2.26 Å, where O had 6 Na at 2.23 Å. At a charge of 0, with one unpaired electron and 93% of the atoms' spin on one N, it has 6 Na at 2.30 Å, where O had 6 Na at 2.23 Å. At a charge of +1, with two unpaired electrons and 91% of the atoms' spin on one N, it has 6 Na at 2.37 Å, where O had 6 Na at 2.23 Å.", "At a charge of +1 at least one starting structure didn't settle, or rearranged the whole cell, and is left out.", "HSE06 often makes so wide a gap too narrow, by a few tenths of an eV or, in the widest, by over 2 eV, so levels may lie further from one edge or both than is given, and one just inside the true gap may be missed.", "Another form of this crystal is 3 meV per atom lower, so this one may be unstable to a distortion that this supercell can't hold."], "on_the_method": {"known_error": "Only two deep acceptors' levels were checked, which were 0.06 and 0.13 eV deeper than measured."}}, "run_times": {"this_property": ["Our DFT code, r²SCAN single point, 2 runs (5 atoms): 3 s (500 k-points) and 4 s (5×5×5 k-mesh) on 4 vCPUs (Intel Xeon).", "Our DFT code, HSE06 single point with band energies (5 atoms, 5×5×5 k-mesh, bands at 2 k-points): 6 s on 16 vCPUs (AMD EPYC).", "Our DFT code, r²SCAN single point with band energies (5 atoms, 256 k-points, bands at 4 k-points): 5 s on 4 vCPUs (Intel Xeon).", "Our DFT code, r²SCAN DFPT Γ-point phonons, permittivity and Born charges with their ground state (5 atoms, 256 k-points, further k-points of its own for the field's response): 31 s on 4 vCPUs (AMD EPYC).", "pydefect, finite-size charge corrections, 11 runs: 2 to 3 s each on 4 vCPUs, summing to 25 s.", "Its runs, timed or not, include those on the perfect crystal, and the semilocal search for the defect's structures."]}}